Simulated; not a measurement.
{"formula": "Sc4GeSe2S", "space_group": "P2/m", "property": "relaxed structure and formation energy", "method": {"name": "r²SCAN", "program": "dft", "known_error": "On compounds other than oxides and halides in our tests, it missed measured formation enthalpies by 0.06 eV per atom and volumes by 1.6% on average. Its competing phases and elements may have used one too. Put on one zero, their energies agreed within 0.13 meV per atom in nine of ten, but about one magnetic run in fifty ended in another state."}, "notes": ["A learned potential took the relaxation's first steps, and DFT finished it. No distortion of lower symmetry was looked for, except any that an order of spins or orbitals brings, so the crystal may be unstable against one.", "The hull is built from a list of measured and predicted phases of these elements, in the same method. Most of those were relaxed by a learned potential and then loosely by DFT, which in a few left the potential's cell as it was.", "In our tests the cohesive energies of 22 transition metals missed by 0.4 eV per atom on average, and a compound carries its elements' errors in proportion.", "The states at the Fermi level are averaged over about 0.1 eV.", "A label such as Sc1 counts that element's sites, in the structure's order.", "The formation energy is relative to hcp Sc (ferromagnetic in r²SCAN, unlike the real metal; the moments lower that metal by about 40 meV per Sc atom), diamond Ge, trigonal Se and orthorhombic S₈.", "Our list of phases has no other structure of this formula, so none was compared."], "structure": {"cell": {"a": 6.613, "b": 3.819, "c": 6.692, "beta": 109.29}, "sites": [["Sc", "2m", 0.2563, 0, 0.7708], ["Sc", "2n", 0.2438, 0.5, 0.2343], ["Ge", "1a", 0, 0, 0], ["Se", "1f", 0, 0.5, 0.5], ["Se", "1g", 0.5, 0, 0.5], ["S", "1e", 0.5, 0.5, 0]], "relaxed_in": "r²SCAN", "before_relaxation": {"source": "a calculated one from the Alexandria database", "space_group": "P2/m", "cell": {"a": 6.627, "b": 3.828, "c": 6.711, "beta": 109.35}, "sites": [["Sc", "2m", 0.2577, 0, 0.7711], ["Sc", "2n", 0.2452, 0.5, 0.2351], ["Ge", "1a", 0, 0, 0], ["Se", "1f", 0, 0.5, 0.5], ["Se", "1g", 0.5, 0, 0.5], ["S", "1e", 0.5, 0.5, 0]]}}, "values": {"formation_energy_eV_per_atom": -1.724, "energy_above_hull_meV_per_atom": 13, "cohesive_energy_eV_per_atom": 5.22, "band_gap_eV": 0.0, "states_at_fermi_level_per_eV_per_atom": 0.38, "unenhanced_sommerfeld_coefficient_mJ_per_K2_per_mol_of_atoms": 0.89, "density_g_per_cm3": 4.61, "volume_Å3_per_atom": 19.94, "magnetic_order": "none", "dimensions_of_bonding": 3, "is_polar": false, "nearest_neighbours_Å": {"Sc–Ge": 2.64, "Sc–S": 2.64, "Sc–Se": 2.77}, "neighbours": {"Sc1": "1 Ge at 2.64 Å, 2 S at 2.64 Å, 3 Se at 2.79 Å and 3 Sc (1 at 3.64 and 2 at 3.67 Å)", "Sc2": "2 Ge at 2.65 Å, 1 S at 2.66 Å and 3 Se at 2.77 Å", "Ge": "6 Sc (2 at 2.64 and 4 at 2.65 Å) [octahedron]", "Se1": "6 Sc (2 at 2.77 and 4 at 2.79 Å)", "Se2": "6 Sc (4 at 2.77 and 2 at 2.79 Å)", "S": "6 Sc (4 at 2.64 and 2 at 2.66 Å)"}, "shortest_distances_of_other_pairs_Å": {"Ge–Ge": 3.82}, "lowest_mixture_of_other_formulas": [{"formula": "Sc3GeSe2", "space_group": "Immm", "share_of_atoms": 0.6, "formation_energy_eV_per_atom": -1.603, "structure_is_from": "OQMD"}, {"formula": "Sc4GeS3", "space_group": "I4/mmm", "share_of_atoms": 0.2, "formation_energy_eV_per_atom": -1.856, "structure_is_from": "Alexandria"}, {"formula": "Sc2SeS", "space_group": "P6_3/mmc", "share_of_atoms": 0.2, "formation_energy_eV_per_atom": -2.017, "structure_is_by_analogy": true}], "energy_above_that_mixture_meV_per_atom": 13}, "notes_on_the_results": {"notes": ["Through its 3 Se and 2 S, Sc1 shares edges with 8 Sc, and corners with 9 Sc (Sc–S/Se–Sc 87 to 180°). Through its 3 Se and 1 S, Sc2 shares edges with 5 Sc, and corners with 10 Sc (Sc–S/Se–Sc 87 to 180°). That count leaves out Ge.", "No lower state came from starting with parallel or opposed spins."]}, "run_times": {"relaxation_and_ground_state": ["The learned potential PET-MAD, first guess at the structure, which DFT may not use (8 atoms): 10 s on 4 vCPUs (AMD EPYC).", "r²SCAN single point, 8 runs (8 atoms): from 9 s (54 k-points, spin-polarised) to 28 s (224 k-points, spin-polarised, light settings) on 4 vCPUs (AMD EPYC), summing to 2.2 min.", "r²SCAN single point, 5 runs: from 12 s (8 atoms, 560 k-points) to 26 s (16 atoms, 112 k-points, spin-polarised, light settings) on 16 vCPUs (AMD EPYC), summing to 86 s.", "r²SCAN relaxation (8 atoms, 240 k-points, 5 steps): 13 s on 16 vCPUs (AMD EPYC).", "r²SCAN single point with band energies (8 atoms, 250 k-points, bands at 394 k-points): 14 s on 16 vCPUs (AMD EPYC).", "Together these used 40 vCPU-minutes."]}}